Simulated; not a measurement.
{"formula": "YZnAsO", "space_group": "P4/nmm", "property": "dielectric response", "method": {"name": "r²SCAN perturbation theory, at 0 K", "program": "dft", "known_error": "In our tests against measurements, in r²SCAN, electronic permittivities of main-group and closed-shell compounds were typically 4% too high (65 crystals), and static ones from 20 to 40 were 16% off (20, mostly measured at room temperature)."}, "notes": ["The indices and the reflectance, at normal incidence, hold well below the gap and above the vibrations, and the polarisability is by Clausius and Mossotti's relation. A single permittivity is a mean over directions, and the single index and the reflectance follow from the mean electronic permittivity. The principal indices are listed lowest first, and the birefringence is their spread.", "Tensors have x along a and y in the plane of a and b, and a Born tensor is that of the atom at its site's listed position, with a row for each direction of the field.", "The listed frequencies are harmonic, at Γ and transverse, with each degenerate set given once. Stability away from Γ wasn't calculated.", "The remaining notes are on the crystal's structure and ground state.", "The gap in r²SCAN is typically 20 to 30% too narrow, by our tests."], "values": {"static_permittivity": 25.4, "electronic_permittivity": 8.85, "ionic_permittivity": 16.5, "refractive_index": 2.97, "principal_refractive_indices": [2.672, 3.115, 3.115], "birefringence": 0.443, "reflectance_below_the_gap": 0.247, "electronic_polarisability_Å3_per_formula_unit": 11.9, "static_permittivity_tensor": [[28.9, 0, 0], [0, 28.9, 0], [0, 0, 18.2]], "electronic_permittivity_tensor": [[9.7, 0, 0], [0, 9.7, 0], [0, 0, 7.14]], "born_charges_e": [{"site": "Y", "mean": 4.67, "tensor": [[4.57, 0, 0], [0, 4.57, 0], [0, 0, 4.88]]}, {"site": "Zn", "mean": 1.57, "tensor": [[1.93, 0, 0], [0, 1.93, 0], [0, 0, 0.85]]}, {"site": "As", "mean": -2.92, "tensor": [[-3.4, 0, 0], [0, -3.4, 0], [0, 0, -1.95]]}, {"site": "O", "mean": -3.32, "tensor": [[-3.1, 0, 0], [0, -3.1, 0], [0, 0, -3.78]]}], "infrared_active_frequencies_cm-1": [52, 103, 151, 227, 361, 454], "permittivity_that_each_adds": [4.8, 1.81, 5.21, 0.74, 2.81, 1.14], "other_optical_frequencies_cm-1": [102, 123, 159, 190, 197, 233, 348, 507], "highest_polar_longitudinal_frequency_cm-1": 560}, "structure": {"origin_choice": 2, "cell": {"a": 3.938, "c": 8.879}, "sites": [["Y", "2c", 0.25, 0.25, 0.3782], ["Zn", "2a", 0.75, 0.25, 0], ["As", "2c", 0.25, 0.25, 0.8197], ["O", "2b", 0.75, 0.25, 0.5]], "relaxed_in": "r²SCAN", "starting_structure": "a calculated one from the Materials Project"}, "ground_state": {"method": "r²SCAN", "program": "dft", "energy_above_hull_meV_per_atom": 0, "magnetic_order": "none"}, "notes_on_the_results": {"notes": ["Of the 16.5 that the ions add to the mean permittivity, 5.21 comes from the vibration at 151 cm⁻¹ (kinetic energy 54% As and 45% Zn), 4.80 from that at 52 cm⁻¹ (50% Y, 29% Zn and 15% As) and 2.81 from that at 361 cm⁻¹ (87% O and 13% Y). The polar vibrations' mean frequency, weighted by what each adds and taken over inverse squares, is 87 cm⁻¹.", "The lowest optical vibration's kinetic energy is 50% Y, 29% Zn and 15% As, and the highest one's 99% O.", "The structure's symmetry forbids piezoelectricity."]}, "run_times": {"this_property": ["r²SCAN DFPT Γ-point phonons, permittivity and Born charges with their ground state (8 atoms, 100 k-points, 1,176-point k-mesh for the field's response in a reduced basis): 1.9 min on 16 vCPUs (Intel Xeon)."]}}